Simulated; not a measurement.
{"formula": "SrEu2Al2Ge4", "space_group": "C2/m", "property": "Bader charges", "method": {"name": "r²SCAN, with Bader's analysis of the density", "program": "our DFT code", "known_error": "In our tests on over 100 crystals, our DFT code's and VASP's mean charges of an element differed by 0.01 e in the median, and by about 0.3 e at most, in perchlorates, where our DFT code's match a calculation with all the electrons."}, "notes": ["Sites are numbered by element in the order of the structure's list, and are given only where an element's atoms differ by 0.05 e or more.", "A Bader charge is not an oxidation state: in a salt it's usually smaller, and in an alloy it also counts how the atoms share the space.", "Our own script averages the atoms' charges, and gives any maximum of the density on a bond between two like atoms of a non-metal or metalloid to those atoms.", "Electrons between the atoms, as in an electride, count as an atom's unless the density has a maximum there.", "The remaining notes are on the crystal's structure and ground state.", "r²SCAN puts Eu's filled 4f levels too high, which narrows the gap of a compound of divalent Eu or closes it, and its volume can be 5% too small.", "r²SCAN can choose the wrong magnetic order in a metal."], "caution": "The crystal's structure or ground state is in some doubt; see the notes after the results.", "values": {"mean_charges_e": {"Sr": 1.37, "Eu": 1.23, "Al": 1.49, "Ge": -1.7}, "charges_of_unlike_sites_e": {"Ge1": -2.2, "Ge2": -1.21}, "mean_basin_volumes_Å3": {"Sr": 20.2, "Eu": 20.8, "Al": 10.5, "Ge": 32.0}}, "structure": {"cell": {"a": 12.319, "b": 4.17, "c": 8.771, "beta": 110.62}, "sites": [["Sr", "2a", 0, 0, 0], ["Eu", "4i", 0.3931, 0, 0.3145], ["Al", "4i", 0.2964, 0, 0.6489], ["Ge", "4i", 0.1027, 0, 0.3928], ["Ge", "4i", 0.287, 0, 0.9446]], "relaxed_in": "r²SCAN", "starting_structure": "a calculated one from the Open Quantum Materials Database"}, "ground_state": {"method": "r²SCAN", "program": "our DFT code", "energy_above_hull_meV_per_atom": 0, "magnetic_order": "ferromagnetic", "kind_of_order_is_decided_in_this_method": false}, "notes_on_the_results": {"notes": ["The remaining notes are on the crystal's structure and ground state.", "The magnetic order is undecided, since the lowest states are too close to rank with confidence."]}, "run_times": {"this_property": ["Our DFT code, r²SCAN single point with Bader charges (9 atoms, 480 k-points, spin-polarised): 69 s on 16 vCPUs (Intel Xeon)."]}}